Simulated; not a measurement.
{"material": "amorphous Al₀.₇Si₀.₃O₁.₆₅ on Ge", "family": "amorphous insulators on silicon, germanium and other cubic channels", "design": {"channel": "Ge", "host": "Al", "guest": "Si", "share": 0.3, "nitrogen": 0}, "what": "one periodic stack of amorphous Al₀.₇Si₀.₃O₁.₆₅ and Ge(001), with two interfaces", "formula": "Al40Ge88O110Si17", "method": "A stack is periodic, with two abrupt interfaces on Ge(001), and has no native oxide, interlayer, hydrogen or fixed charge. The insulator has just enough extra anions to take the electrons of the faces' cut bonds. The insulator was melted and quenched between the faces by the learned potential PET-MAD, with every mass set to 25 u, under restraints that keep the channel whole, its back bonds free of anions, the anions apart and the film unpolarised. Then r²SCAN relaxed it for up to about eight steps at one k-point, with the channel's inner planes held, and lined up the two sides by the potentials at their atoms. The insulator's edges are medians over 6 cells of the glass alone, which PET-MAD quenched and r²SCAN relaxed. They are from PBE0 with 1/ε∞ of exact exchange, in one snapshot of PET-MAD's zero-point and 300 K vibrations. The channel's edges are HSE06's at r²SCAN's lattice, with the valence edge raised as spin–orbit coupling raises r²SCAN's. The code is our DFT code, but for the channel's lattice and spin–orbit shift and the glass's ε∞, which are VASP's.", "check_against_measurements": {"summary": "This method failed its check, against internal photoemission from one group on 12 channels and photoemission from seven groups on silicon. Between channels, a change in the insulator's conduction edge over the channel's valence edge was 0.68 eV off (root mean square), where 0.5 was allowed and predicting no change gives 0.70. A change of insulator was 0.69 eV off for electrons, against 0.64, and 0.87 for holes, against 0.92. Without silica, both were about twice as far off as predicting no change. Against internal photoemission, the conduction edges of insulators other than silica lay 0.5 eV too low on silicon, on average, and 0.5 eV too high on germanium. Barriers for holes were 0.7 eV too high on average, and Al₂O₃'s and HfO₂'s on silicon 0.9 to 2.3 eV too high. Nine of the alloy channels weren't compared, SiGe among them. The channel's gap, which the barrier for electrons subtracts, is unchecked, as are the density, the permittivity and the bonds.", "properties": {}}, "caveats": ["The potential feels no long-range field, and it sets where the ions near the interface end up, and so the interface's dipole. Melting eight pairs again in r²SCAN moved their mean barriers by up to 0.7 eV, and the standard errors leave that out.", "A stack has a gap if r²SCAN gives it over 0.3 eV at its one k-point. The others are averaged in, and the mean is unsound if they are the majority.", "By our own rule, a cell is partly crystallised if its cations' strongest Bragg peak is over half a perfect crystal's. Glassy ones have 0.15 to 0.4 of it, and some lie between.", "The hybrid's gaps of these glasses can miss those of real films by about 2 eV either way. Silica's is 9.9 eV against a measured 8.9 (Afanas'ev and Stesmans, 2000)."], "against_photoemission": "This very pair wasn't compared. In the check's Al₂O₃ on Ge, the insulator's conduction edge over the channel's valence edge is 0.58 eV above one group's measured value, and the barrier for holes is 0.48 eV above what follows from that group's gap of the insulator. This design may miss by another amount.", "this_stack": {"electron_barrier_ev": 2.85, "hole_barrier_ev": 4.395, "r2scan_gap_at_one_k_point_ev": 0.602}, "mean_of_all_stacks": {"electron_barrier_ev": 3.551, "hole_barrier_ev": 3.696, "percent_with_a_gap": 90.0}, "partly_crystallised": false, "strongest_bragg_peak_of_the_cations": 0.156, "mean_atom_of_the_channel_faces": {"bonds_to_insulator_anions": 2.125, "bonds_to_insulator_cations": 0.062, "bonds_along_the_face": 0.0, "share_with_under_four_bonds": 0.062}, "largest_force_left_ev_angstrom": 0.039, "quench_ps": 14.1, "structure_from_learned_potential": {"lattice_angstrom": [[11.361, 0.0, 0.0], [0.0, 11.361, 0.0], [0.0, 0.0, 32.902]], "sites_fractional": [["Ge", 0.0252, 0.0343, 0.4264], ["Ge", 0.2317, 0.2502, 0.4425], ["Ge", 0.0421, 0.524, 0.4276], ["Ge", 0.2519, 0.7357, 0.4358], ["Ge", 0.5114, 0.0818, 0.4485], ["Ge", 0.7518, 0.2118, 0.4248], ["Ge", 0.5336, 0.525, 0.4297], ["Ge", 0.7332, 0.7431, 0.4369], ["Ge", 0.1453, 0.3759, 0.3864], ["Ge", 0.363, 0.1304, 0.3929], ["Ge", 0.1443, 0.8808, 0.3909], ["Ge", 0.3851, 0.6297, 0.3883], ["Ge", 0.6369, 0.3721, 0.39], ["Ge", 0.8868, 0.1209, 0.3789], ["Ge", 0.6137, 0.891, 0.396], ["Ge", 0.8824, 0.6354, 0.3925], ["Ge", 0.0083, 0.2604, 0.3436], ["Ge", 0.2586, 0.0014, 0.3453], ["Ge", 0.0046, 0.7589, 0.348], ["Ge", 0.2603, 0.5061, 0.3446], ["Ge", 0.4994, 0.2511, 0.3482], ["Ge", 0.7458, 0.9913, 0.3456], ["Ge", 0.5079, 0.7586, 0.3468], ["Ge", 0.7593, 0.504, 0.3475], ["Ge", 0.125, 0.125, 0.3021], ["Ge", 0.375, 0.375, 0.3021], ["Ge", 0.125, 0.625, 0.3021], ["Ge", 0.375, 0.875, 0.3021], ["Ge", 0.625, 0.125, 0.3021], ["Ge", 0.875, 0.375, 0.3021], ["Ge", 0.625, 0.625, 0.3021], ["Ge", 0.875, 0.875, 0.3021], ["Ge", 0.0, 0.0, 0.259], ["Ge", 0.25, 0.25, 0.259], ["Ge", 0.0, 0.5, 0.259], ["Ge", 0.25, 0.75, 0.259], ["Ge", 0.5, 0.0, 0.259], ["Ge", 0.75, 0.25, 0.259], ["Ge", 0.5, 0.5, 0.259], ["Ge", 0.75, 0.75, 0.259], ["Ge", 0.125, 0.375, 0.2158], ["Ge", 0.375, 0.125, 0.2158], ["Ge", 0.125, 0.875, 0.2158], ["Ge", 0.375, 0.625, 0.2158], ["Ge", 0.625, 0.375, 0.2158], ["Ge", 0.875, 0.125, 0.2158], ["Ge", 0.625, 0.875, 0.2158], ["Ge", 0.875, 0.625, 0.2158], ["Ge", 0.0, 0.25, 0.1726], ["Ge", 0.25, 0.0, 0.1726], ["Ge", 0.0, 0.75, 0.1726], ["Ge", 0.25, 0.5, 0.1726], ["Ge", 0.5, 0.25, 0.1726], ["Ge", 0.75, 0.0, 0.1726], ["Ge", 0.5, 0.75, 0.1726], ["Ge", 0.75, 0.5, 0.1726], ["Ge", 0.125, 0.125, 0.1295], ["Ge", 0.375, 0.375, 0.1295], ["Ge", 0.125, 0.625, 0.1295], ["Ge", 0.375, 0.875, 0.1295], ["Ge", 0.625, 0.125, 0.1295], ["Ge", 0.875, 0.375, 0.1295], ["Ge", 0.625, 0.625, 0.1295], ["Ge", 0.875, 0.875, 0.1295], ["Ge", 0.9913, 0.0071, 0.0871], ["Ge", 0.2584, 0.2432, 0.0871], ["Ge", 0.0026, 0.4981, 0.0851], ["Ge", 0.2552, 0.7455, 0.0868], ["Ge", 0.4999, 0.9981, 0.0852], ["Ge", 0.7495, 0.2524, 0.0847], ["Ge", 0.4995, 0.4958, 0.0835], ["Ge", 0.756, 0.7475, 0.0872], ["Ge", 0.1318, 0.365, 0.0461], ["Ge", 0.3774, 0.1232, 0.0396], ["Ge", 0.1237, 0.8774, 0.0515], ["Ge", 0.373, 0.6227, 0.0401], ["Ge", 0.6252, 0.368, 0.0381], ["Ge", 0.8626, 0.1222, 0.0402], ["Ge", 0.6428, 0.8845, 0.046], ["Ge", 0.8764, 0.6222, 0.0422], ["Ge", 0.0151, 0.2357, 0.0026], ["Ge", 0.2219, 0.0058, 0.0037], ["Ge", 0.0008, 0.7679, 0.0056], ["Ge", 0.2696, 0.4639, 0.0002], ["Ge", 0.5202, 0.2212, 0.9934], ["Ge", 0.733, 0.0101, 0.9873], ["Ge", 0.535, 0.7346, 0.0087], ["Ge", 0.7332, 0.5195, 0.9979], ["O", 0.2966, 0.583, 0.627], ["O", 0.7156, 0.8601, 0.8837], ["O", 0.1002, 0.1459, 0.6314], ["O", 0.5886, 0.7281, 0.5963], ["O", 0.4762, 0.5506, 0.8408], ["O", 0.5066, 0.3458, 0.7055], ["Al", 0.582, 0.8483, 0.9186], ["Al", 0.4684, 0.7515, 0.832], ["Al", 0.093, 0.3941, 0.9241], ["Al", 0.579, 0.0181, 0.5477], ["O", 0.9728, 0.5306, 0.5463], ["O", 0.7587, 0.8011, 0.6538], ["O", 0.8466, 0.8021, 0.8164], ["Al", 0.7546, 0.2562, 0.5197], ["Al", 0.5047, 0.2284, 0.8888], ["O", 0.9922, 0.7848, 0.673], ["Al", 0.1932, 0.2771, 0.7637], ["O", 0.7072, 0.9255, 0.5741], ["O", 0.1946, 0.8913, 0.6728], ["Al", 0.8303, 0.8706, 0.9234], ["Al", 0.9087, 0.8607, 0.4995], ["Si", 0.252, 0.6091, 0.5815], ["Si", 0.5457, 0.9806, 0.7139], ["O", 0.5711, 0.1107, 0.6961], ["Si", 0.0358, 0.6774, 0.9214], ["O", 0.2517, 0.494, 0.5544], ["O", 0.2677, 0.3451, 0.8072], ["Al", 0.3494, 0.8285, 0.9383], ["O", 0.8833, 0.0255, 0.7909], ["O", 0.0411, 0.5392, 0.9199], ["O", 0.1224, 0.5929, 0.6964], ["O", 0.3456, 0.5454, 0.6998], ["O", 0.6082, 0.7108, 0.8114], ["Al", 0.2428, 0.6621, 0.8696], ["O", 0.0666, 0.8806, 0.816], ["Al", 0.8624, 0.8818, 0.6898], ["Al", 0.402, 0.3944, 0.9359], ["O", 0.8742, 0.1087, 0.6079], ["O", 0.7402, 0.6622, 0.7206], ["O", 0.4028, 0.344, 0.8807], ["O", 0.6564, 0.1418, 0.8044], ["O", 0.6981, 0.877, 0.9557], ["Al", 0.3574, 0.905, 0.5137], ["O", 0.8148, 0.1936, 0.7454], ["Si", 0.9655, 0.1294, 0.6444], ["O", 0.938, 0.9721, 0.5377], ["Si", 0.4585, 0.7787, 0.5879], ["O", 0.6406, 0.6405, 0.9865], ["O", 0.9561, 0.9323, 0.4568], ["O", 0.4503, 0.1095, 0.8584], ["O", 0.3019, 0.7046, 0.9146], ["O", 0.2193, 0.9453, 0.5311], ["Al", 0.3348, 0.9351, 0.6589], ["Al", 0.3944, 0.6471, 0.6593], ["Si", 0.5008, 0.3358, 0.4953], ["O", 0.8316, 0.2355, 0.4716], ["O", 0.8798, 0.477, 0.8691], ["O", 0.1042, 0.3198, 0.8793], ["O", 0.2348, 0.517, 0.8527], ["O", 0.717, 0.1139, 0.5371], ["Al", 0.2611, 0.3458, 0.5454], ["Al", 0.9859, 0.0107, 0.9511], ["O", 0.4896, 0.1251, 0.5692], ["O", 0.4654, 0.8913, 0.557], ["O", 0.9498, 0.6027, 0.7426], ["O", 0.4765, 0.242, 0.637], ["O", 0.119, 0.6661, 0.5838], ["O", 0.3923, 0.9864, 0.7092], ["O", 0.8677, 0.7144, 0.5821], ["O", 0.4732, 0.2461, 0.9415], ["O", 0.0173, 0.7708, 0.5261], ["Al", 0.1369, 0.3915, 0.836], ["Si", 0.0082, 0.3935, 0.5545], ["O", 0.1022, 0.7368, 0.8805], ["O", 0.8351, 0.0447, 0.9441], ["Al", 0.7254, 0.7506, 0.8447], ["O", 0.1092, 0.3285, 0.5235], ["O", 0.2489, 0.9228, 0.9604], ["O", 0.6207, 0.3835, 0.8141], ["O", 0.1407, 0.6911, 0.7645], ["Si", 0.9889, 0.6669, 0.5615], ["O", 0.3998, 0.7995, 0.6361], ["O", 0.9967, 0.9438, 0.9029], ["Si", 0.4022, 0.1648, 0.6046], ["O", 0.4991, 0.5084, 0.9285], ["O", 0.6962, 0.2763, 0.6674], ["Al", 0.1597, 0.2849, 0.6258], ["Al", 0.9858, 0.2869, 0.4838], ["O", 0.3989, 0.1055, 0.7791], ["Al", 0.8781, 0.4455, 0.82], ["O", 0.3878, 0.3067, 0.5218], ["Al", 0.2006, 0.8107, 0.7908], ["O", 0.3341, 0.8035, 0.474], ["O", 0.6498, 0.2423, 0.8749], ["O", 0.2472, 0.9588, 0.8675], ["O", 0.2847, 0.2535, 0.5911], ["Al", 0.4951, 0.4954, 0.7122], ["O", 0.6673, 0.0842, 0.4391], ["O", 0.2084, 0.3754, 0.6643], ["O", 0.8334, 0.2876, 0.8186], ["O", 0.4428, 0.9371, 0.9097], ["O", 0.6091, 0.098, 0.9775], ["O", 0.9695, 0.9917, 0.6671], ["O", 0.2471, 0.9308, 0.7648], ["O", 0.1441, 0.6273, 0.4515], ["O", 0.2288, 0.1564, 0.7334], ["Al", 0.7411, 0.0579, 0.758], ["Si", 0.8129, 0.5568, 0.7403], ["O", 0.5055, 0.2369, 0.459], ["O", 0.355, 0.7029, 0.5652], ["O", 0.8935, 0.713, 0.9165], ["O", 0.7832, 0.7862, 0.4852], ["Si", 0.0697, 0.8914, 0.6506], ["O", 0.9597, 0.8443, 0.7443], ["O", 0.056, 0.3692, 0.5987], ["O", 0.4716, 0.4617, 0.4731], ["O", 0.5593, 0.853, 0.6949], ["Al", 0.8132, 0.2874, 0.7004], ["O", 0.7011, 0.6187, 0.8782], ["Al", 0.5482, 0.5892, 0.8894], ["O", 0.6292, 0.3394, 0.5164], ["Si", 0.688, 0.2676, 0.8287], ["O", 0.9795, 0.4261, 0.4621], ["Al", 0.0405, 0.717, 0.7193], ["O", 0.4623, 0.915, 0.8296], ["O", 0.7913, 0.4877, 0.951], ["O", 0.9344, 0.2305, 0.676], ["O", 0.9283, 0.8803, 0.9765], ["O", 0.3501, 0.0494, 0.6266], ["O", 0.0304, 0.4694, 0.8048], ["O", 0.7657, 0.9668, 0.7165], ["O", 0.4835, 0.7993, 0.9629], ["Si", 0.2134, 0.4843, 0.6938], ["Al", 0.5199, 0.0558, 0.8048], ["Al", 0.8228, 0.5601, 0.9064], ["O", 0.5399, 0.6153, 0.6753], ["Al", 0.0851, 0.9082, 0.5511], ["O", 0.5908, 0.984, 0.7617], ["O", 0.514, 0.7412, 0.8845], ["O", 0.0603, 0.2407, 0.7879], ["Al", 0.1042, 0.8957, 0.8693], ["Al", 0.9199, 0.1875, 0.7858], ["O", 0.3046, 0.7425, 0.8263], ["Si", 0.5618, 0.2461, 0.6762], ["Al", 0.7363, 0.7865, 0.5994], ["Si", 0.3873, 0.9819, 0.8668], ["O", 0.2404, 0.4273, 0.946], ["O", 0.8986, 0.3117, 0.5356], ["Si", 0.3089, 0.0478, 0.7476], ["O", 0.0727, 0.8951, 0.6029], ["O", 0.4034, 0.3863, 0.9936], ["O", 0.0906, 0.7188, 0.9645], ["O", 0.4879, 0.0035, 0.4957], ["Si", 0.9339, 0.8855, 0.7913], ["O", 0.1763, 0.4236, 0.7397], ["O", 0.0912, 0.0915, 0.9805], ["O", 0.5272, 0.5464, 0.7584], ["O", 0.0058, 0.3122, 0.9579], ["Al", 0.6072, 0.5385, 0.8016], ["Al", 0.3654, 0.4336, 0.8395], ["O", 0.6335, 0.6285, 0.4503], ["Al", 0.0855, 0.54, 0.7605], ["O", 0.072, 0.1724, 0.4548], ["Al", 0.6477, 0.7298, 0.6855], ["Al", 0.8211, 0.033, 0.5671], ["O", 0.8166, 0.4307, 0.7196], ["O", 0.7774, 0.5362, 0.7895]]}, "structure_after_r2scan": {"lattice_angstrom": [[11.361, 0.0, 0.0], [0.0, 11.361, 0.0], [0.0, 0.0, 32.902]], "sites_fractional": [["Ge", 0.0116, 0.0308, 0.4265], ["Ge", 0.2181, 0.2424, 0.4459], ["Ge", 0.0345, 0.5198, 0.4282], ["Ge", 0.2395, 0.7346, 0.4355], ["Ge", 0.4921, 0.0869, 0.4487], ["Ge", 0.7365, 0.2103, 0.4242], ["Ge", 0.522, 0.5219, 0.4291], ["Ge", 0.726, 0.735, 0.4369], ["Ge", 0.1432, 0.3706, 0.387], ["Ge", 0.3525, 0.1338, 0.3909], ["Ge", 0.1358, 0.8816, 0.3916], ["Ge", 0.3761, 0.6293, 0.389], ["Ge", 0.6276, 0.3718, 0.3901], ["Ge", 0.8787, 0.1233, 0.3798], ["Ge", 0.6219, 0.8795, 0.3917], ["Ge", 0.8771, 0.6319, 0.3908], ["Ge", 0.0059, 0.2589, 0.344], ["Ge", 0.2534, 0.998, 0.345], ["Ge", 0.0016, 0.7579, 0.3478], ["Ge", 0.2559, 0.5031, 0.3447], ["Ge", 0.496, 0.249, 0.3476], ["Ge", 0.7454, 0.9925, 0.3444], ["Ge", 0.5013, 0.7551, 0.3463], ["Ge", 0.7535, 0.5006, 0.347], ["Ge", 0.125, 0.125, 0.3021], ["Ge", 0.375, 0.375, 0.3021], ["Ge", 0.125, 0.625, 0.3021], ["Ge", 0.375, 0.875, 0.3021], ["Ge", 0.625, 0.125, 0.3021], ["Ge", 0.875, 0.375, 0.3021], ["Ge", 0.625, 0.625, 0.3021], ["Ge", 0.875, 0.875, 0.3021], ["Ge", 0.0, 0.0, 0.259], ["Ge", 0.25, 0.25, 0.259], ["Ge", 0.0, 0.5, 0.259], ["Ge", 0.25, 0.75, 0.259], ["Ge", 0.5, 0.0, 0.259], ["Ge", 0.75, 0.25, 0.259], ["Ge", 0.5, 0.5, 0.259], ["Ge", 0.75, 0.75, 0.259], ["Ge", 0.125, 0.375, 0.2158], ["Ge", 0.375, 0.125, 0.2158], ["Ge", 0.125, 0.875, 0.2158], ["Ge", 0.375, 0.625, 0.2158], ["Ge", 0.625, 0.375, 0.2158], ["Ge", 0.875, 0.125, 0.2158], ["Ge", 0.625, 0.875, 0.2158], ["Ge", 0.875, 0.625, 0.2158], ["Ge", 0.0, 0.25, 0.1726], ["Ge", 0.25, 0.0, 0.1726], ["Ge", 0.0, 0.75, 0.1726], ["Ge", 0.25, 0.5, 0.1726], ["Ge", 0.5, 0.25, 0.1726], ["Ge", 0.75, 0.0, 0.1726], ["Ge", 0.5, 0.75, 0.1726], ["Ge", 0.75, 0.5, 0.1726], ["Ge", 0.125, 0.125, 0.1295], ["Ge", 0.375, 0.375, 0.1295], ["Ge", 0.125, 0.625, 0.1295], ["Ge", 0.375, 0.875, 0.1295], ["Ge", 0.625, 0.125, 0.1295], ["Ge", 0.875, 0.375, 0.1295], ["Ge", 0.625, 0.625, 0.1295], ["Ge", 0.875, 0.875, 0.1295], ["Ge", 0.9882, 0.009, 0.0874], ["Ge", 0.2552, 0.2461, 0.0873], ["Ge", 0.9985, 0.5008, 0.0859], ["Ge", 0.2521, 0.7482, 0.0875], ["Ge", 0.4963, 0.0004, 0.0854], ["Ge", 0.7463, 0.2542, 0.0847], ["Ge", 0.4961, 0.4971, 0.0836], ["Ge", 0.7519, 0.751, 0.087], ["Ge", 0.1245, 0.3657, 0.0469], ["Ge", 0.3697, 0.1238, 0.0392], ["Ge", 0.1182, 0.8768, 0.0516], ["Ge", 0.3654, 0.6236, 0.0405], ["Ge", 0.619, 0.3692, 0.0379], ["Ge", 0.8561, 0.1209, 0.04], ["Ge", 0.6335, 0.8837, 0.0451], ["Ge", 0.8708, 0.6234, 0.0421], ["Ge", 0.0081, 0.2356, 0.004], ["Ge", 0.2123, 0.0059, 0.0039], ["Ge", 0.9939, 0.7683, 0.0064], ["Ge", 0.2611, 0.464, 0.0016], ["Ge", 0.5099, 0.2235, 0.9938], ["Ge", 0.7215, 0.0095, 0.9883], ["Ge", 0.5246, 0.7346, 0.0086], ["Ge", 0.7255, 0.5219, 0.9987], ["O", 0.269, 0.5847, 0.6287], ["O", 0.7001, 0.8625, 0.8827], ["O", 0.0768, 0.1433, 0.6313], ["O", 0.5623, 0.7263, 0.5954], ["O", 0.4582, 0.5508, 0.841], ["O", 0.4824, 0.3436, 0.7058], ["Al", 0.5694, 0.8496, 0.9184], ["Al", 0.4514, 0.7524, 0.8318], ["Al", 0.0794, 0.3977, 0.9256], ["Al", 0.5556, 0.0172, 0.5473], ["O", 0.9502, 0.5288, 0.5463], ["O", 0.7327, 0.7992, 0.6524], ["O", 0.8288, 0.7988, 0.8162], ["Al", 0.7351, 0.2555, 0.5193], ["Al", 0.4869, 0.2286, 0.8889], ["O", 0.9673, 0.7818, 0.6727], ["Al", 0.1699, 0.2761, 0.7644], ["O", 0.6826, 0.9239, 0.573], ["O", 0.1702, 0.8883, 0.6731], ["Al", 0.8158, 0.8762, 0.9221], ["Al", 0.8921, 0.8581, 0.499], ["Si", 0.2251, 0.6081, 0.5831], ["Si", 0.5208, 0.9787, 0.7136], ["O", 0.5473, 0.1082, 0.6955], ["Si", 0.0191, 0.679, 0.9213], ["O", 0.2255, 0.492, 0.5566], ["O", 0.2453, 0.3468, 0.8076], ["Al", 0.3378, 0.828, 0.9383], ["O", 0.861, 0.0226, 0.7904], ["O", 0.0213, 0.5403, 0.9189], ["O", 0.1001, 0.5912, 0.6971], ["O", 0.3227, 0.543, 0.7002], ["O", 0.5904, 0.7097, 0.811], ["Al", 0.2271, 0.6646, 0.8696], ["O", 0.0473, 0.8807, 0.8165], ["Al", 0.8369, 0.8781, 0.6874], ["Al", 0.3877, 0.3948, 0.9362], ["O", 0.851, 0.1054, 0.6064], ["O", 0.719, 0.659, 0.7192], ["O", 0.3847, 0.3443, 0.8809], ["O", 0.6346, 0.1401, 0.8036], ["O", 0.6853, 0.8786, 0.955], ["Al", 0.3366, 0.9071, 0.5132], ["O", 0.7905, 0.1892, 0.7441], ["Si", 0.9412, 0.1262, 0.6433], ["O", 0.9165, 0.9694, 0.5373], ["Si", 0.4322, 0.7776, 0.5875], ["O", 0.63, 0.6402, 0.9871], ["O", 0.9418, 0.9274, 0.4564], ["O", 0.4306, 0.1108, 0.8581], ["O", 0.2883, 0.7058, 0.9141], ["O", 0.1969, 0.9459, 0.5299], ["Al", 0.3101, 0.9332, 0.659], ["Al", 0.3708, 0.6464, 0.6599], ["Si", 0.4832, 0.3404, 0.4958], ["O", 0.8135, 0.2336, 0.4716], ["O", 0.8566, 0.4725, 0.8685], ["O", 0.09, 0.3247, 0.8805], ["O", 0.2181, 0.5199, 0.8529], ["O", 0.6942, 0.113, 0.5362], ["Al", 0.2405, 0.3454, 0.5457], ["Al", 0.9734, 0.0087, 0.9528], ["O", 0.4667, 0.1231, 0.5696], ["O", 0.4402, 0.8902, 0.5567], ["O", 0.9276, 0.6, 0.7423], ["O", 0.4499, 0.2403, 0.6373], ["O", 0.0919, 0.6633, 0.5858], ["O", 0.3682, 0.9848, 0.709], ["O", 0.8423, 0.7128, 0.5814], ["O", 0.4596, 0.2463, 0.9416], ["O", 0.9978, 0.7682, 0.5267], ["Al", 0.1184, 0.3986, 0.8374], ["Si", 0.987, 0.392, 0.5545], ["O", 0.0866, 0.7376, 0.8804], ["O", 0.8233, 0.0427, 0.9448], ["Al", 0.7074, 0.7501, 0.8447], ["O", 0.0891, 0.3273, 0.5238], ["O", 0.2383, 0.9221, 0.9608], ["O", 0.5973, 0.3816, 0.8135], ["O", 0.1191, 0.6894, 0.7649], ["Si", 0.9647, 0.6651, 0.5618], ["O", 0.3758, 0.7985, 0.636], ["O", 0.9799, 0.9411, 0.9039], ["Si", 0.3778, 0.1622, 0.6046], ["O", 0.4847, 0.5085, 0.9282], ["O", 0.6703, 0.2756, 0.6667], ["Al", 0.1359, 0.2824, 0.6256], ["Al", 0.9671, 0.284, 0.4839], ["O", 0.3773, 0.1041, 0.7789], ["Al", 0.8578, 0.4431, 0.8194], ["O", 0.3708, 0.3149, 0.5231], ["Al", 0.1799, 0.8092, 0.7908], ["O", 0.3193, 0.8035, 0.4742], ["O", 0.6317, 0.2405, 0.8742], ["O", 0.2303, 0.9587, 0.8682], ["O", 0.2609, 0.2504, 0.5908], ["Al", 0.4718, 0.4935, 0.7122], ["O", 0.6469, 0.0847, 0.4371], ["O", 0.1853, 0.3736, 0.6638], ["O", 0.8109, 0.2862, 0.817], ["O", 0.4291, 0.9385, 0.9097], ["O", 0.6012, 0.1027, 0.9777], ["O", 0.9444, 0.9882, 0.6655], ["O", 0.2253, 0.9296, 0.7648], ["O", 0.1325, 0.6255, 0.4518], ["O", 0.2074, 0.1564, 0.7335], ["Al", 0.7191, 0.0529, 0.757], ["Si", 0.791, 0.5539, 0.7396], ["O", 0.4862, 0.2403, 0.4598], ["O", 0.3272, 0.7014, 0.5661], ["O", 0.8777, 0.7153, 0.9165], ["O", 0.768, 0.7812, 0.4853], ["Si", 0.0459, 0.8879, 0.6504], ["O", 0.9424, 0.8423, 0.7447], ["O", 0.0312, 0.3661, 0.5991], ["O", 0.4557, 0.4654, 0.4729], ["O", 0.5349, 0.8506, 0.6948], ["Al", 0.7879, 0.2844, 0.6996], ["O", 0.6854, 0.6202, 0.8785], ["Al", 0.5323, 0.5907, 0.8894], ["O", 0.6121, 0.3418, 0.5164], ["Si", 0.6665, 0.2661, 0.8277], ["O", 0.9659, 0.4227, 0.4615], ["Al", 0.0178, 0.7162, 0.7195], ["O", 0.4445, 0.9156, 0.8297], ["O", 0.7802, 0.4901, 0.9513], ["O", 0.9078, 0.2269, 0.6746], ["O", 0.9184, 0.881, 0.979], ["O", 0.3249, 0.0472, 0.6265], ["O", 0.0106, 0.4689, 0.8049], ["O", 0.7439, 0.9605, 0.7161], ["O", 0.4727, 0.7979, 0.9623], ["Si", 0.1904, 0.4819, 0.6936], ["Al", 0.4988, 0.0554, 0.8044], ["Al", 0.8088, 0.5604, 0.9061], ["O", 0.516, 0.6136, 0.6753], ["Al", 0.0643, 0.9073, 0.5509], ["O", 0.568, 0.9824, 0.761], ["O", 0.4997, 0.7431, 0.8838], ["O", 0.0354, 0.2371, 0.7862], ["Al", 0.087, 0.8965, 0.8696], ["Al", 0.8958, 0.1845, 0.7844], ["O", 0.2873, 0.7433, 0.8259], ["Si", 0.5367, 0.2441, 0.6762], ["Al", 0.7097, 0.7836, 0.598], ["Si", 0.3704, 0.9825, 0.8672], ["O", 0.227, 0.4316, 0.9472], ["O", 0.8788, 0.3098, 0.5354], ["Si", 0.2863, 0.0471, 0.7478], ["O", 0.0525, 0.8923, 0.6027], ["O", 0.3929, 0.3858, 0.9934], ["O", 0.0778, 0.718, 0.9639], ["O", 0.4678, 0.0056, 0.4958], ["Si", 0.9151, 0.8837, 0.7913], ["O", 0.1535, 0.4211, 0.7394], ["O", 0.0817, 0.0912, 0.9807], ["O", 0.5052, 0.5447, 0.7583], ["O", 0.9959, 0.3152, 0.96], ["Al", 0.5863, 0.5374, 0.8012], ["Al", 0.3469, 0.4336, 0.8397], ["O", 0.6243, 0.624, 0.4491], ["Al", 0.0644, 0.539, 0.7601], ["O", 0.0547, 0.1695, 0.4558], ["Al", 0.6241, 0.7278, 0.6851], ["Al", 0.7976, 0.0304, 0.5656], ["O", 0.7944, 0.4273, 0.719], ["O", 0.7557, 0.5328, 0.7888]]}, "definitions": "The barrier for holes is the channel's valence edge less the insulator's, and that for electrons is the insulator's conduction edge less the channel's. By our own rule, the glass's valence edge passes over one filled level for every 20 anions, which in oxides usually puts it 0.2 to 0.7 eV under the highest, and with nitrogen can put it further. Its conduction edge passes over up to as many empty levels that are spread over fewer than ten atoms.", "run_times": ["r²SCAN and HSE06 on the channel's crystal in our DFT code (8 atoms): 44 s on 16 vCPUs (Intel Xeon).", "melt, quench and vibrations of the glass with PET-MAD, 6 runs (122 atoms): 1,939 to 2,261 s each on 4 vCPUs (AMD EPYC, Intel Xeon).", "r²SCAN relaxation of the glass in our DFT code, 6 runs (122 atoms): 97 to 336 s each on 16 vCPUs (AMD EPYC, Intel Xeon).", "levels of the glass in our DFT code, once with HSE06 and twice with dielectric-dependent PBE0, 6 runs (122 atoms): 254 to 381 s each on 16 vCPUs (Intel Xeon).", "melt and quench of the insulator on the channel with PET-MAD, 10 runs (255 atoms): 656 to 3,814 s each on 16 vCPUs (AMD EPYC, Intel Xeon).", "r²SCAN relaxation of the stack in our DFT code, 10 runs (255 atoms): 214 to 877 s each on 16 vCPUs (AMD EPYC, Intel Xeon)."]}